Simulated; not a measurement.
{"film": "amorphous In–Nb oxide (In:Nb = 5:1)", "defect": "one added H", "series": "Added H atoms in amorphous In–Nb oxide (In:Nb = 5:1), from site to site", "method": "Plane-wave PAW DFT in our DFT code, at the one k-point (¼, ¼, ¼) and at the film's own fixed lattice. r²SCAN found the structures, with the middle of a smooth cutoff at 330 eV in the searches and then at 540 eV. HSE06, DD-PBE0 and HISS are single points at those structures, at 510 eV. DD-PBE0 has 1/ε∞ = 0.242 of exact exchange, by the film's calculated ε∞, and HISS is a double range-separated hybrid. An even number of electrons was relaxed without spin, and then tested for a lower magnetic state in r²SCAN, but in the hybrids' single points only at saddles with a narrow gap, and where Nb has about a fifth or more of r²SCAN's highest filled level. \"HSE06, relaxed\" is no single point, but has each structure converged again in HSE06. At each charge DFT relaxed starting structures about the site, and for a full shell that stayed there a learned potential proposed more. The lowest form at the site was taken, which needn't be the lowest in the cell. Where hops were searched, it then settled, step by step, into any lower minimum that it reaches with its electrons kept, either over less than 0.2 eV or, if that minimum is no hop away, by a way no higher than its lowest hop. Values are for the settled form unless they say otherwise. No search was made for single electrons on one or two Nb ions, which r²SCAN may not hold. H was searched throughout one sphere, of radius 3.5 Å about an O, so its forms lie at different places. At +1 it's a hydroxyl. At −1 it was searched as H⁻ on metal, and separately as a hydroxyl beside two electrons that metals trap within 4.2 Å of the H, and a level takes the lower of those in each method unless it says otherwise. That second search mostly began by drawing two metals together as the O between them made way, or by making room for a lone pair on any Sn, Sb or Ge. It had no learned potential, hops or settling, so how fast its form arises is unknown, and charge 0 wasn't started from it. A hop moves an O or H by over 1.5 Å to another site, or changes what an H is bonded to. It keeps any trapped electrons at every minimum and saddle on its way, and in r²SCAN has a barrier back of at least 0.15 eV. Its barrier is r²SCAN's highest saddle over the start, with no zero-point energy or correction for images. Where it has several, those within 0.1 eV of that one were tested too, and some lower ones, as where its prefactor is large. Its rate adds the waiting time over any of them that lengthens the wait by a quarter or more in some method. An untested one may still be the slowest. A rate is along that one way, and counts no time in any minimum but the start. A hop's end may fall further. A single hop may be undone, so these aren't the activation energies of diffusion. Climbing-image nudged elastic bands (NEBs) ran towards the likeliest neighbouring minima. A saddle was sought at each hump, and any that converged was relaxed down both sides, until saddles, or NEBs with no hump, joined the two ends, or a few rounds had run. The lowest hops found are given, with each sort of end in turn. Rates are from harmonic transition-state theory with quantum modes and no thermal expansion, times Skodje and Truhlar's tunnelling factor for a parabolic barrier. A prefactor is one saddle's rate divided by exp(−barrier/kT), so it includes the zero-point energy, which the barrier leaves out. Every method's rate has r²SCAN's prefactor, in which any other mode within 15 cm⁻¹ of zero counts as 15. The modes are the whole cell's, at the lower cutoff. Structures and charges are r²SCAN's. A metal counts as bonded to O and to H within 2.65 and 2.45 Å for In and 2.65 and 2.35 Å for Nb. A bond to O is broken or made if it passes that by 0.15 Å on both sides. Coordinates are in Å from the O, the vacant site, the H or the middle of two H.", "film's_making": "The film is modelled by 6 cubic and periodic cells of 160 atoms, with no surface and no hydrogen of their own. They're fully oxidised (In at +3, Nb at +5), so no cation dopes them, and they have no carriers. A learned potential cooled each from a melt, at 30 K/ps from 1,900 to 700 K, at no pressure. Its cations began mixed at random, and cells so small can't show whether they would separate. r²SCAN relaxed the cells to zero pressure, though a cube keeps a shear stress, mostly of 1 to 2 GPa, and aged them: it put a vacancy (neutral, and +2) or a proton at each O, or a hydride beside each metal atom, relaxed, undid that and relaxed again, and kept forms that were over 0.04 eV lower with no O–O or metal–metal bond. A wider search can still find lower ones. A sputtered or ALD film isn't made so, and its structure may differ.", "known_errors": "A random sample of defects was repeated, across some tens of amorphous oxides of In or Sn with various other cations. At the same structures, 55 r²SCAN barriers differed in VASP by 0.04 eV (root mean square; 5% of their mean). Against the RPA at the same structures, 227 barriers differed by 14% of their mean in r²SCAN, 8% in HSE06, 7% in DD-PBE0 and 18% in HISS (root mean squares). On average r²SCAN's were 7% lower, and HISS's 7% higher. The following tests are of the same methods in amorphous In–Ga–Zn oxides, and not in this film. At 34 sites r²SCAN's search was repeated with twice the effort and another seed. Of their 50 lowest barriers, 37 stayed within 0.05 eV. The rest moved by a median of 24%, and three several-fold, mostly as the defect began in another form. At the full cutoff and with opposite finite differences, 12 hops' r²SCAN prefactors moved by 0.08 of a decade (root mean square; 20%), but the harmonic approximation itself wasn't tested. Converged again in cells eight times as large, in r²SCAN at the lower cutoff, 61 barriers moved by 0.10 eV (root mean square; 12% of their mean), and most where the defect rearranges the film widely. Nine more had saddles whose filled level lay over r²SCAN's conduction edge or within 0.3 eV of it, and at least four of those ionised. Even with their electrons kept at the defect, the nine fell by 25% on average (17% in HSE06 at those structures), and two by over 75%. ", "lab_check": "Nothing that this method gives for defects in this film has been checked against measurements. Against six measured amorphous oxides with Sn or Mg, HSE06's gaps were on average 31% too narrow, and HISS's and DD-PBE0's 12 and 15% off (root mean squares). What follows is of the same method in oxides of In, Ga and Zn alone. We found no measurement of single hops in a film, or of H⁻'s, so only H⁺'s long-range diffusion was tested. For H⁺ in crystalline In₂O₃, HSE06's diffusivity at 450 °C was 6 times the measured one, within our bar of 30 times, but its activation energy was 44% (0.21 eV) too high, which misses our bar of 25%. In amorphous InGaZnO₄, HSE06's diffusivity (a geometric mean of eight cells) was off from four measured ones by a factor of 12 (from the logarithms' root mean square), within the bar of 30, being about 12 times too low at 100 °C and 19 times too high at 400. Its activation energy was 54% (0.44 eV) over the slope through those four, which misses the bar of 25%, and the other methods' were 46 to 68% over. The search was widened after the first comparison, in which HSE06 had a factor of 14 and 61%. The four are from one study, by way of a later paper's figure, of films rich in H whose ratio we took to be 1:1:1, and don't lie on one line: deuterium's slope up to 200 °C is 0.89 eV, and H's from 300 °C is 1.29. In crystalline ZnO, where we set no bar as measured slopes disagree, HSE06's diffusivity at 300 °C was about 85 times two measured ones, which traps may lower. Models of films' anneals and transistors' drift that were built on like calculations have missed their tests against measurements.", "cell": {"atoms": "In50 Nb10 O100", "side_Å": 12.79, "film's_density_g/cm³": 6.45}, "site": "cell 5, site 90, an O that was chosen at random, apart from its cell's others", "charges": [{"charge": "+1", "start": {"hydrogen_is": "a hydroxyl", "hydrogen": [{"nearest_O_Å": 0.989, "next_O_Å": 1.77, "between_those_O_Å": 2.73, "nearest_O's_metals": "In at 2.16 Å (6 O), In at 2.25 Å (6 O), In at 2.30 Å (6 O)", "Bader_charge_e": 0.62}]}, "search": "15 relaxations at neighbouring places, 41 NEBs and 54 saddles", "hops": [{"hop": "the proton moves to another O", "saddles_on_the_way": 3, "H_moves_Å": [3.48], "film's_change": {"furthest_move": "In by 1.27 Å", "move_over_0.5_Å": "1 In, 6 O and 2 Nb", "bonds_broken": "5 In–O and 1 Nb–O", "bonds_made": "4 In–O"}, "saddle": {"its_unstable_mode_moves_most": "H", "hydrogen": [{"nearest_O_Å": 1.242, "next_O_Å": 1.25, "between_those_O_Å": 2.48, "nearest_O's_metals": "Nb at 2.04 Å (6 O), In at 2.06 Å (5 O)", "Bader_charge_e": 0.61}], "atoms_within_3.5_Å_of_the_moving_H_xyz": "H 0.00 0.00 0.00; O 1.19 0.17 0.32; O -1.22 -0.02 -0.26; In -0.91 1.41 -1.88; O 1.22 -1.75 -1.35; In 1.07 -0.49 2.27; O 1.05 0.56 -2.28; O -0.51 1.03 2.53; In -2.28 0.11 1.70; Nb 2.65 -0.15 -1.06; O -0.90 -2.66 0.58; O -0.45 3.00 -0.66; In -2.41 -1.92 -0.82; Nb 0.70 -3.17 -0.29; In -0.72 2.87 1.48; O 1.66 -2.64 1.24", "imaginary_wavenumber_cm⁻¹": 1113}, "end": {"hydrogen_is": "a hydroxyl", "hydrogen": [{"nearest_O_Å": 0.974, "next_O_Å": 2.12, "between_those_O_Å": 2.59, "nearest_O's_metals": "In at 2.19 Å (5 O), In at 2.27 Å (5 O), In at 2.41 Å (6 O)", "Bader_charge_e": 0.58}]}, "end_over_the_start_eV": {"r²SCAN": 0.45, "HSE06": 0.3, "DD-PBE0": 0.31, "HISS": 0.22, "HSE06, relaxed": 0.31}, "barrier_eV": {"r²SCAN": 0.87, "HSE06": 0.77, "DD-PBE0": 0.78, "HISS": 0.77, "HSE06, relaxed": 0.77}, "barrier's_range_across_methods": {"eV": 0.1, "percent_of_their_mean": 12}, "zero-point_change_eV": -0.09, "other_saddles_that_slow_it": [{"over_r²SCAN's_highest_eV": {"r²SCAN": -0.15, "HSE06": -0.2, "DD-PBE0": -0.2, "HISS": -0.3}, "imaginary_wavenumber_cm⁻¹": 369, "zero-point_change_eV": 0.03, "prefactor_THz": {"100 °C": 2.1, "250 °C": 2.7, "400 °C": 3.0}}], "rates": {"100 °C": {"prefactor_THz": 570.0, "log10_of_the_rate_per_second": {"r²SCAN": 2.5, "HSE06": 4.2, "DD-PBE0": 4.0, "HISS": 4.3, "HSE06, relaxed": 4.1}, "range_in_decades": 1.8, "H's_rate_over_D's": 2.6}, "250 °C": {"prefactor_THz": 170.0, "log10_of_the_rate_per_second": {"r²SCAN": 5.3, "HSE06": 6.6, "DD-PBE0": 6.5, "HISS": 6.7, "HSE06, relaxed": 6.5}, "range_in_decades": 1.4, "H's_rate_over_D's": 1.9}, "400 °C": {"prefactor_THz": 94.0, "log10_of_the_rate_per_second": {"r²SCAN": 6.9, "HSE06": 7.9, "DD-PBE0": 7.8, "HISS": 8.1, "HSE06, relaxed": 7.9}, "range_in_decades": 1.2, "H's_rate_over_D's": 1.6}}, "notes": ["Its rates, and H's over D's (in r²SCAN), count the other saddle given too, while the barrier and the prefactor beside them are those of r²SCAN's highest alone. A height over it is from single points at both saddles, as the search left them, with spin tested only at a narrow gap. Relaxed HSE06 takes HSE06's."]}, {"hop": "the proton moves to another O", "saddles_on_the_way": 2, "at_the_highest": "H turns on its O", "H_moves_Å": [3.69], "film's_change": {"furthest_move": "O by 0.31 Å"}, "saddle": {"its_unstable_mode_moves_most": "H", "hydrogen": [{"nearest_O_Å": 0.957, "next_O_Å": 2.0, "between_those_O_Å": 2.66, "nearest_O's_metals": "In at 2.08 Å (6 O), In at 2.11 Å (6 O)", "Bader_charge_e": 0.55}], "atoms_within_3.5_Å_of_the_moving_H_xyz": "H 0.00 0.00 0.00; O 0.92 0.25 0.05; O -1.07 -0.13 -1.68; In -2.27 -0.11 0.23; In 1.08 0.41 -2.05; O -1.62 1.79 0.09; In 1.52 0.38 2.03; O -1.72 -1.91 1.13; O 1.03 -2.83 -0.59; O 0.45 2.53 -2.01; O 0.20 2.13 2.47; O 0.08 -0.51 3.28; O 3.17 -0.77 0.73; In -1.96 2.07 -1.89", "imaginary_wavenumber_cm⁻¹": 550}, "end": {"hydrogen_is": "a hydroxyl", "hydrogen": [{"nearest_O_Å": 0.989, "next_O_Å": 1.79, "between_those_O_Å": 2.7, "nearest_O's_metals": "In at 2.13 Å (5 O), In at 2.17 Å (6 O), In at 2.20 Å (6 O)", "Bader_charge_e": 0.63}]}, "end_over_the_start_eV": {"r²SCAN": 0.19, "HSE06": 0.19, "DD-PBE0": 0.19, "HISS": 0.21, "HSE06, relaxed": 0.2}, "barrier_eV": {"r²SCAN": 0.95, "HSE06": 1.04, "DD-PBE0": 1.04, "HISS": 1.14, "HSE06, relaxed": 1.03}, "barrier's_range_across_methods": {"eV": 0.19, "percent_of_their_mean": 18}, "zero-point_change_eV": -0.05, "rates": {"100 °C": {"prefactor_THz": 91.0, "log10_of_the_rate_per_second": {"r²SCAN": 1.1, "HSE06": -0.1, "DD-PBE0": -0.1, "HISS": -1.4, "HSE06, relaxed": 0.0}, "range_in_decades": 2.5, "H's_rate_over_D's": 1.5}, "250 °C": {"prefactor_THz": 77.0, "log10_of_the_rate_per_second": {"r²SCAN": 4.7, "HSE06": 3.9, "DD-PBE0": 3.9, "HISS": 2.9, "HSE06, relaxed": 4.0}, "range_in_decades": 1.8, "H's_rate_over_D's": 1.4}, "400 °C": {"prefactor_THz": 75.0, "log10_of_the_rate_per_second": {"r²SCAN": 6.8, "HSE06": 6.1, "DD-PBE0": 6.1, "HISS": 5.3, "HSE06, relaxed": 6.2}, "range_in_decades": 1.4, "H's_rate_over_D's": 1.3}}}, {"hop": "the proton moves to another O", "saddles_on_the_way": 1, "H_moves_Å": [2.05], "film's_change": {"furthest_move": "In by 0.48 Å", "bonds_broken": "1 In–O"}, "saddle": {"its_unstable_mode_moves_most": "H", "hydrogen": [{"nearest_O_Å": 1.206, "next_O_Å": 1.28, "between_those_O_Å": 2.42, "nearest_O's_metals": "In at 2.10 Å (6 O), In at 2.22 Å (5 O), In at 2.31 Å (5 O)", "Bader_charge_e": 0.6}], "atoms_within_3.5_Å_of_the_moving_H_xyz": "H 0.00 0.00 0.00; O -0.96 -0.61 0.40; O 0.58 1.04 -0.48; In -1.78 1.10 -0.51; O 1.11 -1.76 -1.39; In 1.59 1.59 1.26; In -0.69 -2.51 -0.73; O 0.21 0.89 2.71; O -1.09 1.11 -2.56; In -1.59 -0.02 2.55; In 1.06 1.52 -2.56; O 3.20 0.44 -0.13; O -2.46 1.72 1.57", "imaginary_wavenumber_cm⁻¹": 1151}, "end": {"hydrogen_is": "a hydroxyl", "hydrogen": [{"nearest_O_Å": 0.974, "next_O_Å": 2.25, "between_those_O_Å": 2.81, "nearest_O's_metals": "In at 2.12 Å (6 O), In at 2.34 Å (5 O), In at 2.39 Å (6 O)", "Bader_charge_e": 0.59}]}, "end_over_the_start_eV": {"r²SCAN": 0.88, "HSE06": 0.95, "DD-PBE0": 0.94, "HISS": 1.0, "HSE06, relaxed": 0.95}, "barrier_eV": {"r²SCAN": 1.3, "HSE06": 1.44, "DD-PBE0": 1.44, "HISS": 1.64, "HSE06, relaxed": 1.44}, "barrier's_range_across_methods": {"eV": 0.34, "percent_of_their_mean": 23}, "zero-point_change_eV": -0.17, "rates": {"100 °C": {"prefactor_THz": 8100.0, "log10_of_the_rate_per_second": {"r²SCAN": -1.6, "HSE06": -3.6, "DD-PBE0": -3.5, "HISS": -6.2, "HSE06, relaxed": -3.6}, "range_in_decades": 4.6, "H's_rate_over_D's": 5.9}, "250 °C": {"prefactor_THz": 1600.0, "log10_of_the_rate_per_second": {"r²SCAN": 2.7, "HSE06": 1.3, "DD-PBE0": 1.4, "HISS": -0.6, "HSE06, relaxed": 1.3}, "range_in_decades": 3.3, "H's_rate_over_D's": 3.2}, "400 °C": {"prefactor_THz": 750.0, "log10_of_the_rate_per_second": {"r²SCAN": 5.2, "HSE06": 4.1, "DD-PBE0": 4.1, "HISS": 2.6, "HSE06, relaxed": 4.1}, "range_in_decades": 2.5, "H's_rate_over_D's": 2.5}}}]}, {"charge": "−1", "start": {"hydrogen_is": "H on metal", "hydrogen": [{"nearest_O_Å": 2.509, "its_metals": "In at 1.75 Å (4 O), In at 2.14 Å (6 O)", "Bader_charge_e": -0.41}]}, "search": "22 relaxations at neighbouring places, 18 NEBs and 23 saddles", "ionising": "It can give electrons to the conduction band, as it becomes a hydroxyl. In r²SCAN the lowest such way found has its top 0.81 eV over the start. That is only an upper bound, and has no rate, since the band lies well over its true edge at this k-point. That way is lower than any hop that was found at this charge, so in r²SCAN it would probably ionise first.", "hops": [{"hop": "H moves among the metals", "saddles_on_the_way": 2, "at_the_highest": "a rearrangement on the way", "H_moves_Å": [2.13], "film's_change": {"furthest_move": "In by 1.68 Å", "move_over_0.5_Å": "2 In and 14 O", "bonds_broken": "9 In–O", "bonds_made": "11 In–O and 2 Nb–O"}, "saddle": {"its_unstable_mode_moves_most": "In", "hydrogen": [{"nearest_O_Å": 2.417, "its_metals": "In at 1.91 Å (6 O), In at 2.09 Å (4 O)", "Bader_charge_e": -0.45}], "atoms_within_3.5_Å_of_the_moving_H_xyz": "H 0.00 0.00 0.00; In 0.80 1.65 0.56; In -1.42 0.90 -1.25; O -2.34 -0.60 -0.12; O 0.04 -1.22 -2.19; O -0.76 1.15 2.12; O 0.26 2.10 -1.47; In -0.87 -2.34 -0.78; O 2.50 0.57 -0.84; O 1.78 -2.41 0.17; O 2.10 1.11 2.11; In -2.55 0.21 1.95; Nb 3.02 -1.17 -0.60; O 0.76 -1.45 2.90", "imaginary_wavenumber_cm⁻¹": 84}, "end": {"hydrogen_is": "H on metal", "hydrogen": [{"nearest_O_Å": 2.373, "its_metals": "In at 1.83 Å (4 O), In at 1.85 Å (5 O)", "Bader_charge_e": -0.4}]}, "end_over_the_start_eV": {"r²SCAN": 0.42, "HSE06": 0.53, "DD-PBE0": 0.53, "HISS": 0.55, "HSE06, relaxed": 0.52}, "barrier_eV": {"r²SCAN": 1.05, "HSE06": 1.17, "DD-PBE0": 1.17, "HISS": 1.29, "HSE06, relaxed": 1.18}, "barrier's_range_across_methods": {"eV": 0.23, "percent_of_their_mean": 20}, "zero-point_change_eV": -0.07, "other_saddles_that_slow_it": [{"over_r²SCAN's_highest_eV": {"r²SCAN": -0.07, "HSE06": -0.06, "DD-PBE0": -0.06, "HISS": -0.03}, "imaginary_wavenumber_cm⁻¹": 192, "zero-point_change_eV": -0.08, "prefactor_THz": {"100 °C": 38.0, "250 °C": 25.0, "400 °C": 20.0}}], "rates": {"100 °C": {"prefactor_THz": 41.0, "log10_of_the_rate_per_second": {"r²SCAN": -0.7, "HSE06": -2.3, "DD-PBE0": -2.3, "HISS": -3.9, "HSE06, relaxed": -2.4}, "range_in_decades": 3.3, "H's_rate_over_D's": 1.2}, "250 °C": {"prefactor_THz": 28.0, "log10_of_the_rate_per_second": {"r²SCAN": 3.2, "HSE06": 2.0, "DD-PBE0": 2.1, "HISS": 0.8, "HSE06, relaxed": 2.0}, "range_in_decades": 2.4, "H's_rate_over_D's": 1.1}, "400 °C": {"prefactor_THz": 23.0, "log10_of_the_rate_per_second": {"r²SCAN": 5.4, "HSE06": 4.4, "DD-PBE0": 4.5, "HISS": 3.5, "HSE06, relaxed": 4.4}, "range_in_decades": 1.9, "H's_rate_over_D's": 1.1}}, "notes": ["Its rates, and H's over D's (in r²SCAN), count the other saddle given too, while the barrier and the prefactor beside them are those of r²SCAN's highest alone. A height over it is from single points at both saddles, as the search left them, with spin tested only at a narrow gap. Relaxed HSE06 takes HSE06's."]}, {"hop": "H moves among the metals", "saddles_on_the_way": 2, "at_the_highest": "a rearrangement on the way", "H_moves_Å": [4.49], "film's_change": {"furthest_move": "In by 1.67 Å", "move_over_0.5_Å": "2 In and 3 O", "bonds_broken": "5 In–O", "bonds_made": "6 In–O and 1 Nb–O"}, "saddle": {"its_unstable_mode_moves_most": "In", "hydrogen": [{"nearest_O_Å": 2.388, "its_metals": "In at 1.98 Å (5 O), In at 2.24 Å (6 O)", "Bader_charge_e": -0.45}], "atoms_within_3.5_Å_of_the_moving_H_xyz": "H 0.00 0.00 0.00; In -1.72 0.45 0.87; In 1.06 1.94 -0.35; O -1.96 -0.43 -1.29; O -0.28 1.88 1.50; O 1.26 -1.13 2.01; In -0.56 -1.99 -1.74; O 0.10 1.75 -2.16; O -1.65 -1.43 2.16; O 2.49 1.47 1.15; In 1.17 1.03 2.70; O 2.23 -2.14 -0.88; O -1.42 -2.89 -0.16; In -2.00 1.48 -2.15; O 2.67 0.83 -1.81; O 0.67 -1.14 -3.11; O -2.76 2.12 -0.10", "imaginary_wavenumber_cm⁻¹": 82}, "end": {"hydrogen_is": "H on metal", "hydrogen": [{"nearest_O_Å": 2.263, "its_metals": "In at 1.81 Å (5 O), In at 2.05 Å (5 O)", "Bader_charge_e": -0.43}]}, "end_over_the_start_eV": {"r²SCAN": 0.34, "HSE06": 0.43, "DD-PBE0": 0.42, "HISS": 0.52, "HSE06, relaxed": 0.38}, "barrier_eV": {"r²SCAN": 1.2, "HSE06": 1.28, "DD-PBE0": 1.28, "HISS": 1.38}, "barrier's_range_across_methods": {"eV": 0.18, "percent_of_their_mean": 14}, "zero-point_change_eV": -0.08, "other_saddles_that_slow_it": [{"over_r²SCAN's_highest_eV": {"r²SCAN": -0.01, "HSE06": -0.14, "DD-PBE0": -0.15, "HISS": -0.25}, "imaginary_wavenumber_cm⁻¹": 164, "zero-point_change_eV": -0.01, "prefactor_THz": {"100 °C": 8.7, "250 °C": 9.0, "400 °C": 9.2}}], "rates": {"100 °C": {"prefactor_THz": 300.0, "log10_of_the_rate_per_second": {"r²SCAN": -3.1, "HSE06": -2.9, "DD-PBE0": -2.9, "HISS": -4.1}, "range_in_decades": 1.2, "H's_rate_over_D's": 1.3}, "250 °C": {"prefactor_THz": 190.0, "log10_of_the_rate_per_second": {"r²SCAN": 1.5, "HSE06": 1.7, "DD-PBE0": 1.7, "HISS": 1.0}, "range_in_decades": 0.7, "H's_rate_over_D's": 1.2}, "400 °C": {"prefactor_THz": 150.0, "log10_of_the_rate_per_second": {"r²SCAN": 4.1, "HSE06": 4.2, "DD-PBE0": 4.2, "HISS": 3.8}, "range_in_decades": 0.5, "H's_rate_over_D's": 1.2}}, "notes": ["At the saddle, a run in relaxed HSE06 failed.", "Its rates, and H's over D's (in r²SCAN), count the other saddle given too, while the barrier and the prefactor beside them are those of r²SCAN's highest alone. A height over it is from single points at both saddles, as the search left them, with spin tested only at a narrow gap."]}]}], "note_on_the_runs": "A run of rough relaxations has up to four, with the time of all and the steps of the longest.", "run_times": ["rough r²SCAN relaxations of a search, in our DFT code, 10 runs (161 atoms): 241 to 963 s each on 4 vCPUs (AMD EPYC, AMD EPYC 9755, Intel Xeon).", "rough r²SCAN bands, with their saddles and descents, in our DFT code, 59 runs (161 atoms): 128 to 5,060 s each on 4 vCPUs (AMD EPYC, AMD EPYC 9755, Intel Xeon).", "r²SCAN saddle search and single point, in our DFT code, 6 runs (161 atoms): 315 to 443 s each on 8 vCPUs (AMD EPYC, Intel Xeon).", "single points in HSE06, DD-PBE0, HISS, with the search for lower states, in our DFT code, 9 runs (161 atoms): 683 to 1,885 s each on 16 vCPUs (AMD EPYC, Intel Xeon).", "HSE06 saddle search and single point, in our DFT code, 4 runs (161 atoms): 651 to 1,005 s each on 16 vCPUs (AMD EPYC).", "r²SCAN relaxation and single point, in our DFT code, 5 runs (161 atoms): 204 to 860 s each on 8 vCPUs (AMD EPYC, Intel Xeon).", "HSE06 relaxation and single point, in our DFT code, 4 runs (161 atoms): 451 to 1,044 s each on 16 vCPUs (AMD EPYC, Intel Xeon).", "the whole cell's rough r²SCAN force constants, by finite differences, in our DFT code, 7 runs (161 atoms): 2,988 to 10,141 s each on 16 vCPUs (AMD EPYC, Intel Xeon).", "single points in HSE06, DD-PBE0, HISS, with the search for lower states, in our DFT code (161 atoms): 69 s on one H100.", "HSE06 relaxation and single point, in our DFT code (161 atoms): 34 s on one H100.", "the whole cell's rough r²SCAN force constants, by finite differences, in our DFT code, 3 runs (161 atoms): 208 to 244 s each on one H100.", "single points in r²SCAN, HSE06, DD-PBE0, HISS, with the search for lower states, in our DFT code, 6 runs (161 atoms): 44 to 92 s each on one H100."]}